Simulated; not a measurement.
{"formula": "ScMoGe", "space_group": "P4/nmm", "property": "electric field gradients and quadrupole couplings", "method": {"name": "r²SCAN", "program": "dft", "known_error": "In our tests on 74 crystals, 83 quadrupole couplings of various elements lay typically 10% from the measured ones, and within 25% four times in five, though small ones can be far off."}, "notes": ["The gradients are for atoms at rest. Vzz is the tensor's principal value of largest size. A coupling is the size of eQVzz/h, for the isotope's tabulated quadrupole moment Q (Stone, IAEA, INDC(NDS)-0833, 2021)."], "caution": "Some of these results are doubtful; see the notes after them.", "values": {"sites": {"Sc": {"Vzz_1e21_V_per_m2": -1.67, "asymmetry": 0.0, "Vzz_axis": "along c (towards a neighbouring Ge)", "isotope": "45Sc", "quadrupole_coupling_size_MHz": 8.86, "highest_NQR_line_MHz": 1.9}, "Mo": {"Vzz_1e21_V_per_m2": null}, "Ge": {"Vzz_1e21_V_per_m2": -2.49, "asymmetry": 0.0, "isotope": "73Ge", "quadrupole_coupling_size_MHz": 11.8, "highest_NQR_line_MHz": 1.96}}}, "structure": {"origin_choice": 2, "cell": {"a": 3.799, "c": 7.346}, "sites": [["Sc", "2c", 0.25, 0.25, 0.3555], ["Mo", "2a", 0.75, 0.25, 0], ["Ge", "2c", 0.25, 0.25, 0.7404]], "relaxed_in": "r²SCAN", "starting_structure": "a calculated one from the Alexandria database"}, "ground_state": {"method": "r²SCAN", "program": "dft", "energy_above_hull_meV_per_atom": 52, "magnetic_order": "none"}, "notes_on_the_results": {"notes": ["In 10²¹ V/m², Vzz comes out as −0.1 (asymmetry 0.00) at Mo. That isn't given as a value, since it changes much with the k-points.", "At Ge, a coarser mesh of k-points may change the gradient by up to a quarter, or by 0.04 × 10²¹ V/m² where it is small.", "The remaining notes are on the crystal's structure and ground state.", "The crystal lies 52 meV per atom above another structure of this formula, one from OQMD in space group Pnma."]}, "run_times": {"this_property": ["r²SCAN single point with electric field gradients (6 atoms, 3,600 k-points): 11 s on 16 vCPUs (Intel Xeon).", "r²SCAN single point with electric field gradients (6 atoms, 1,728 k-points): 39 s on 4 vCPUs (Intel Xeon).", "Together these used 5.5 vCPU-minutes."]}}